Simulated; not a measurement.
{"formula": "H4N2SO2", "space_group": "Fdd2", "property": "refractive index and optical absorption", "method": {"name": "r²SCAN+rVV10 by independent particles, moved to HSE06's gap, without excitons, local fields, phonons or spin–orbit coupling", "program": "dft", "known_error": "In our tests on three crystals of molecules or rare-gas atoms the refractive index was 6 to 9% too high, partly because their relaxed cells are denser than the measured ones."}, "notes": ["The onsets rest on HSE06's gap, which is too narrow in such crystals, and leave out excitons, which lower a real edge and so take back much of that error, or reverse it. In our two tests, that gap lay 0.3 and 0.4 eV above the measured edge of absorption.", "The remaining notes are on the crystal's structure and ground state.", "In a crystal of molecules, the gap in r²SCAN+rVV10 was typically 35 to 45% narrower than by G₀W₀ in our tests."], "structure": {"cell": {"a": 8.96, "b": 16.631, "c": 4.422}, "sites": [["O", "16b", 0.1238, 0.0335, 0], ["N", "16b", 0.0648, 0.4269, 0.8725], ["H", "16b", 0.0201, 0.1058, 0.4678], ["H", "16b", 0.1095, 0.1968, 0.778], ["S", "8a", 0, 0, 0.1648]], "relaxed_in": "r²SCAN+rVV10", "starting_structure": "a calculated one from the Materials Project"}, "values": {"refractive_index_at_long_wavelengths": 1.6, "electronic_permittivity": 2.57, "refractive_index_at_589_nm": 1.61, "refractive_index_at_589_nm_by_polarisation": {"along a": 1.65, "along b": 1.63, "along c": 1.57}, "birefringence_at_long_wavelengths": 0.072, "birefringence_at_589_nm": 0.075, "abbe_number": 73, "onset_of_direct_absorption_at_1_per_μm_eV": 7.98, "onset_above_band_gap_eV": 0.7, "onset_of_direct_absorption_at_10_per_μm_eV": 8.94, "direct_absorption_at_589_nm_per_μm": 0, "efficiency_of_an_ideal_solar_cell_0.5_μm_thick_by_direct_absorption_percent": 0.0}, "ground_state": {"method": "r²SCAN+rVV10", "program": "dft", "energy_above_hull_meV_per_atom": 144, "magnetic_order": "none"}, "notes_on_the_results": {"notes": ["Every transition is moved up by 1.25 eV, which makes the least direct gap 7.28 eV, as in HSE06. That is also its band gap.", "The transition across r²SCAN+rVV10's least direct gap, at Γ, is weak: its Kane energy 2|p|²/m is 0.19 eV, as a mean over polarisations (0.56 along a, 0.00 along b and 0.00 along c). The first transition at that point whose mean Kane energy is 1 eV or more lies 0.66 eV higher.", "Direct absorption that is under 1 per μm, but can still matter in a thick piece, begins at the least direct gap of 7.28 eV.", "Some polarisation reaches 1 per μm at 7.94 eV, and at 8.59 eV all of them do, a spread of 0.64 eV. By axis, it is first reached at 8.59 eV along a, 7.94 eV along b and 8.38 eV along c.", "Up to 14 eV, the mean ε₂, smoothed by 0.1 eV, has peaks of 2.5 at 9.4 eV, 3.5 at 10.7 eV, 3.5 at 12.3 eV and 2.6 at 13.6 eV."]}, "run_times": {"this_property": ["HSE06 single point with band energies (18 atoms, 75 k-points, bands at 5 k-points): 31 s on 16 vCPUs (Intel Xeon).", "r²SCAN+rVV10 single point with independent-particle optics (18 atoms, 120 k-points, 77 bands, k·p interpolation between the k-points): 78 s on 4 vCPUs (Intel Xeon).", "r²SCAN+rVV10 single point with independent-particle optics (18 atoms, 120 k-points, 1 k-point for the optics, 31 empty bands): 39 s on 4 vCPUs (Intel Xeon).", "Together these used 16 vCPU-minutes."]}}